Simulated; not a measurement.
{"formula": "Mg14FeAlO16", "space_group": "Pmmm", "property": "electric field gradients and quadrupole couplings", "method": {"name": "r²SCAN+U (U = 2.5 eV on Fe)", "program": "dft", "known_error": "In our tests on 74 crystals, none a known magnet or with a U, 83 quadrupole couplings lay typically 10% from the measured ones, but small ones can be far off, and in four salts with nearly degenerate d orbitals Fe's Mössbauer splittings were mostly 1.6 to 3 times too large."}, "notes": ["The gradients are for atoms at rest. Vzz is the tensor's principal value of largest size. A coupling is the size of eQVzz/h, for the isotope's tabulated quadrupole moment Q (Stone, IAEA, INDC(NDS)-0833, 2021). A site's number counts its element's sites in the structure's order.", "The remaining notes are on the crystal's structure and ground state.", "In our tests on oxides, the gap in r²SCAN with a U missed measured ones by 0.5 eV on average, and was about as often too wide as too narrow.", "r²SCAN+U can choose the wrong magnetic order, or give one to a crystal that really has none."], "caution": "Some of these results are doubtful; see the notes after them.", "values": {"sites": {"Mg1": {"Vzz_1e21_V_per_m2": -1.84, "asymmetry": 0.69, "isotope": "25Mg", "quadrupole_coupling_size_MHz": 8.85, "highest_NQR_line_MHz": 2.47}, "Mg2": {"Vzz_1e21_V_per_m2": 1.85, "asymmetry": 0.51, "isotope": "25Mg", "quadrupole_coupling_size_MHz": 8.88, "highest_NQR_line_MHz": 2.55}, "Mg3": {"Vzz_1e21_V_per_m2": 0.36, "asymmetry": 0.06, "isotope": "25Mg", "quadrupole_coupling_size_MHz": 1.73, "highest_NQR_line_MHz": 0.519}, "Mg4": {"Vzz_1e21_V_per_m2": -0.144, "asymmetry": 0.28, "isotope": "25Mg", "quadrupole_coupling_size_MHz": 0.693, "highest_NQR_line_MHz": 0.205}, "Mg5": {"Vzz_1e21_V_per_m2": -0.189, "asymmetry": 0.09, "isotope": "25Mg", "quadrupole_coupling_size_MHz": 0.911, "highest_NQR_line_MHz": 0.273}, "Mg6": {"Vzz_1e21_V_per_m2": 0.38, "asymmetry": 0.85, "isotope": "25Mg", "quadrupole_coupling_size_MHz": 1.82, "highest_NQR_line_MHz": 0.494}, "Mg7": {"Vzz_1e21_V_per_m2": 0.45, "asymmetry": 0.01, "isotope": "25Mg", "quadrupole_coupling_size_MHz": 2.17, "highest_NQR_line_MHz": 0.651}, "Fe": {"Vzz_1e21_V_per_m2": -8.25, "asymmetry": 0.55}, "Al": {"Vzz_1e21_V_per_m2": -4.35, "asymmetry": 0.62, "Vzz_axis": "along c (towards a neighbouring O)", "isotope": "27Al", "quadrupole_coupling_size_MHz": 15.4, "highest_NQR_line_MHz": 4.35}, "O1": {"Vzz_1e21_V_per_m2": 0.72, "asymmetry": 0.23, "isotope": "17O", "quadrupole_coupling_size_MHz": 0.443, "highest_NQR_line_MHz": 0.131}, "O2": {"Vzz_1e21_V_per_m2": -0.64, "asymmetry": 0.38, "isotope": "17O", "quadrupole_coupling_size_MHz": 0.399, "highest_NQR_line_MHz": 0.116}, "O3": {"Vzz_1e21_V_per_m2": 2.17, "asymmetry": 0.75, "isotope": "17O", "quadrupole_coupling_size_MHz": 1.34, "highest_NQR_line_MHz": 0.37}, "O4": {"Vzz_1e21_V_per_m2": 3.96, "asymmetry": 0.27, "isotope": "17O", "quadrupole_coupling_size_MHz": 2.45, "highest_NQR_line_MHz": 0.726}, "O5": {"Vzz_1e21_V_per_m2": 0.39, "asymmetry": 0.39, "isotope": "17O", "quadrupole_coupling_size_MHz": 0.24, "highest_NQR_line_MHz": 0.07}, "O6": {"Vzz_1e21_V_per_m2": 2.44, "asymmetry": 0.5, "isotope": "17O", "quadrupole_coupling_size_MHz": 1.51, "highest_NQR_line_MHz": 0.434}, "O7": {"Vzz_1e21_V_per_m2": 0.151, "asymmetry": 0.76, "isotope": "17O", "quadrupole_coupling_size_MHz": 0.094, "highest_NQR_line_MHz": 0.026}, "O8": {"Vzz_1e21_V_per_m2": 2.41, "asymmetry": 0.32, "isotope": "17O", "quadrupole_coupling_size_MHz": 1.49, "highest_NQR_line_MHz": 0.438}, "O9": {"Vzz_1e21_V_per_m2": 0.29, "asymmetry": 0.72, "isotope": "17O", "quadrupole_coupling_size_MHz": 0.182, "highest_NQR_line_MHz": 0.05}}}, "structure": {"cell": {"a": 4.194, "b": 8.402, "c": 8.45}, "sites": [["Mg", "1a", 0, 0, 0], ["Mg", "1c", 0, 0, 0.5], ["Mg", "2o", 0.5, 0.2514, 0], ["Mg", "2p", 0.5, 0.2504, 0.5], ["Mg", "2s", 0.5, 0, 0.2485], ["Mg", "2t", 0.5, 0.5, 0.2441], ["Mg", "4u", 0, 0.2525, 0.2453], ["Fe", "1e", 0, 0.5, 0], ["Al", "1g", 0, 0.5, 0.5], ["O", "1b", 0.5, 0, 0], ["O", "1d", 0.5, 0, 0.5], ["O", "1f", 0.5, 0.5, 0], ["O", "1h", 0.5, 0.5, 0.5], ["O", "2m", 0, 0.2378, 0], ["O", "2n", 0, 0.2631, 0.5], ["O", "2q", 0, 0, 0.2557], ["O", "2r", 0, 0.5, 0.2841], ["O", "4v", 0.5, 0.251, 0.2507]], "relaxed_in": "r²SCAN+U (U = 2.5 eV on Fe)", "starting_structure": "a calculated one from the Materials Project"}, "ground_state": {"method": "r²SCAN+U", "program": "dft", "energy_above_hull_meV_per_atom": 86, "magnetic_order": "antiferromagnetic"}, "notes_on_the_results": {"notes": ["By Löwdin's projections, Al's p orbital along the axis of Vzz holds 0.50 electrons, and the two across it 0.49 each on average. These counts move charge from anions to cations, so they compare only between sites with like neighbours, and to about 0.03 electron. In our tests an imbalance of under 0.2 electron followed the gradient poorly.", "The gradients are those of the magnetic state, whose order, uneven filling of the orbitals or slight distortion can give a site a gradient or an asymmetry that the structure's symmetry forbids. Where it makes a site's atoms differ, the largest is given. Vzz runs from +0.24 to +0.29 at O9. An NQR line leaves out the hyperfine field of that order, which would split it.", "Where the asymmetry is near 1, Vzz's sign and axis say little.", "The remaining notes are on the crystal's structure and ground state.", "The lowest calculated mixture of competing phases rests on the fitted energy of Fe, with which that metal's compounds are usually off by 0.1 eV for each of its atoms, and seldom by over 0.3. Alloys and other metal-rich compounds of Fe are left out in r²SCAN+U, and one of them might lower the mixture.", "The electrons with a U may settle in several states, and this is the lowest that a search found in this cell."]}, "run_times": {"this_property": ["r²SCAN+U single point with electric field gradients (64 atoms, 75 k-points, spin-polarised): 73 s on 16 vCPUs (AMD EPYC).", "r²SCAN+U single point (64 atoms, 75 k-points, spin-polarised): 83 s on 16 vCPUs (AMD EPYC).", "Together these used 42 vCPU-minutes."]}}